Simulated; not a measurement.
{"material": "β-Al₀.₂₅Ga₁.₇₅O₃/β-Al₀.₇₅In₀.₂₅GaO₃ on β-Al₀.₇₅In₀.₂₅GaO₃(−201)", "family": "junctions of β-Ga₂O₃'s alloys", "design": {"substrate": "beta-Al0.75In0.25GaO3", "face": "-201", "first": "beta-Al0.25Ga1.75O3", "second": "beta-Al0.75In0.25GaO3"}, "junction": "β-Al₀.₂₅Ga₁.₇₅O₃/β-Al₀.₇₅In₀.₂₅GaO₃ on β-Al₀.₇₅In₀.₂₅GaO₃(−201)", "structure": "β-gallia", "substrate": "β-Al₀.₇₅In₀.₂₅GaO₃", "face": "(−201)", "method": {"program": "dft", "version": "0.2.0 for most permittivities and relaxations of superlattices", "settings": "PAW at 520 eV. Each layer is relaxed in r²SCAN as a strained bulk crystal. Its band edges are those of a dielectric-dependent hybrid, which is PBE0 with its share of exact exchange set once to the inverse of the layer's electronic permittivity in r²SCAN. r²SCAN adds the shifts from a finer k-mesh and from spin–orbit coupling. The potentials at the atoms of an r²SCAN superlattice line up the two layers, whose middles are held while the interfaces relax, and the barriers are the mean of its two interfaces'."}, "check_against_measurements": {"summary": "The barrier for electrons was compared with 10 measured junctions of β-(Al,Ga)₂O₃ on β-Ga₂O₃ (Bhuiyan et al., 2020, 2021 and 2023; Wakabayashi et al., 2018), each a valence offset from photoemission plus measured gaps, with up to 52% Al, which was rounded to eighths. Its mean error was 0.07 eV in a value and 0.12 eV in a change between two junctions, but nine of the ten come from one laboratory and are uncertain by 0.15 to 0.2 eV, and four are on (100), which isn't offered here since its calculated value depends by up to 0.2 eV on where the alloy's cell is cut. The barrier for holes, on which the type of alignment rests, failed its check, and the face's effect, alloys with In or more Al, other substrates and the gaps are unchecked.", "properties": {"barrier for electrons": {"bar": "met", "least_change_taken_as_resolved": "0.2 eV"}}, "failed": {"barrier for holes": "an error in a change of 0.133 eV, against a bar of 0.06 and 0.125 for predicting no change"}}, "warnings": "An alloy is one small ordered cell, the interfaces are undoped, and the atoms don't vibrate. Whether a layer could be grown, or would relax its strain, separate or take another structure, is untested.", "definitions": "The barrier for electrons is the second layer's conduction edge less the first's, and that for holes is the first's valence edge less the second's. Of the four methods, the last is the result, and the only one that the check against measurements speaks of. The substrate only sets the lattice in the plane. Strain is positive under tension, against a lattice that in an alloy is interpolated linearly between calculated ones.", "barriers_from_the_first_layer_into_the_second_eV": {"r²SCAN": {"electrons": 0.364, "holes": -0.189}, "HSE06": {"electrons": 0.323, "holes": -0.181}, "dielectric-dependent hybrid": {"electrons": 0.374, "holes": -0.087}, "that hybrid with spin–orbit coupling": {"electrons": 0.375, "holes": -0.087}}, "calculated_alignment": "between straddling and staggered, as one barrier is under 0.1 eV", "layers": [{"material": "β-Al₀.₂₅Ga₁.₇₅O₃", "is_an_ordered_model_of_an_alloy": true, "strains_along_the_cell_vectors_in_the_plane_percent": [0.82, 0.46], "principal_strains_in_the_plane_percent": [0.46, 0.82], "strain_along_the_growth_percent": -0.53, "mean_bonds_A": {"Al–O": 1.95, "Ga–O": 2.0, "Ga–O in tetrahedra": 1.847}, "electronic_permittivity_r2scan": 3.67, "share_of_exact_exchange": 0.272, "orbitals_of_the_edges_r2scan": {"valence": {"O 2p": 0.984, "Ga 3d": 0.011}, "conduction": {"O 2s": 0.313, "O 2p": 0.026, "Al 3s": 0.04, "Ga 4s": 0.609, "Ga 4p": 0.011}}, "gap_eV": {"r²SCAN": 3.137, "HSE06": 4.276, "dielectric-dependent hybrid": 5.228, "that hybrid with spin–orbit coupling": 5.228}, "structure_before_relaxing_A": {"symbols": ["O", "O", "O", "O", "O", "O", "O", "O", "O", "O", "O", "O", "Al", "Ga", "Ga", "Ga", "Ga", "Ga", "Ga", "Ga"], "cell": [[14.788229, 0.0, 0.0], [0.0, 3.037, 0.0], [3.399371, 0.0, 4.6534]], "positions": [[3.296027, 0.0, 1.009788], [10.690141, 1.5185, 1.009788], [13.096032, 0.0, 1.023748], [5.701918, 1.5185, 1.023748], [8.235795, 0.0, 1.233151], [15.629909, 1.5185, 1.233151], [9.951805, 0.0, 3.420249], [2.55769, 1.5185, 3.420249], [5.091567, 0.0, 3.629652], [12.485681, 1.5185, 3.629652], [14.891572, 0.0, 3.643612], [7.497458, 1.5185, 3.643612], [5.048394, 0.0, 0.02792], [12.442508, 1.5185, 0.02792], [13.139205, 0.0, 4.625479], [5.745091, 1.5185, 4.625479], [14.766046, 0.0, 1.791559], [7.371931, 1.5185, 1.791559], [3.421554, 0.0, 2.861841], [10.815668, 1.5185, 2.861841]]}, "structure_after_relaxing_A": {"symbols": ["O", "O", "O", "O", "O", "O", "O", "O", "O", "O", "O", "O", "Al", "Ga", "Ga", "Ga", "Ga", "Ga", "Ga", "Ga"], "cell": [[14.788229, 0.0, 0.0], [0.0, 3.037, 0.0], [3.436001, 0.0, 4.64678]], "positions": [[3.380819, 0.0, 0.991091], [10.691276, 1.5185, 1.023102], [13.128271, 0.0, 1.014376], [5.702757, 1.5185, 0.958062], [8.220739, -0.0, 1.228614], [15.669484, 1.5185, 1.217229], [9.917589, -0.0, 3.462056], [2.598518, 1.5185, 3.41911], [5.143728, 0.0, 3.616416], [12.470716, 1.5185, 3.631827], [14.906533, -0.0, 3.640834], [7.55881, 1.5185, 3.651403], [5.049034, -0.0, 0.01029], [12.44419, 1.5185, 0.019978], [13.147864, -0.0, 4.638815], [5.815016, 1.5185, 4.630472], [14.793649, 0.0, 1.779007], [7.343754, 1.5185, 1.787535], [3.471185, 0.0, 2.856942], [10.788369, 1.5185, 2.890637]]}}, {"material": "β-Al₀.₇₅In₀.₂₅GaO₃", "is_an_ordered_model_of_an_alloy": true, "strains_along_the_cell_vectors_in_the_plane_percent": [0.0, 0.0], "principal_strains_in_the_plane_percent": [0.0, 0.0], "strain_along_the_growth_percent": -0.06, "mean_bonds_A": {"In–O": 2.133, "Al–O": 1.951, "Ga–O in tetrahedra": 1.847}, "electronic_permittivity_r2scan": 3.5, "share_of_exact_exchange": 0.286, "orbitals_of_the_edges_r2scan": {"valence": {"O 2p": 0.982, "Ga 3d": 0.009}, "conduction": {"O 2s": 0.293, "O 2p": 0.071, "In 5s": 0.153, "Al 3s": 0.124, "Ga 4s": 0.343, "Ga 4p": 0.009}}, "gap_eV": {"r²SCAN": 3.311, "HSE06": 4.417, "dielectric-dependent hybrid": 5.515, "that hybrid with spin–orbit coupling": 5.516}, "structure_before_relaxing_A": {"symbols": ["O", "O", "O", "O", "O", "O", "O", "O", "O", "O", "O", "O", "In", "Al", "Al", "Al", "Ga", "Ga", "Ga", "Ga"], "cell": [[14.788229, 0.0, 0.0], [0.0, 3.037, 0.0], [3.419684, 0.0, 4.672244]], "positions": [[3.300435, 0.0, 1.013877], [10.694549, 1.5185, 1.013877], [13.100501, 0.0, 1.027894], [5.706387, 1.5185, 1.027894], [8.241178, 0.0, 1.238145], [15.635292, 1.5185, 1.238145], [9.966735, 0.0, 3.434099], [2.572621, 1.5185, 3.434099], [5.107411, 0.0, 3.64435], [12.501526, 1.5185, 3.64435], [14.907478, 0.0, 3.658367], [7.513363, 1.5185, 3.658367], [5.048516, 0.0, 0.028033], [12.44263, 1.5185, 0.028033], [13.159397, 0.0, 4.64421], [5.765283, 1.5185, 4.64421], [14.773866, 0.0, 1.798814], [7.379752, 1.5185, 1.798814], [3.434046, 0.0, 2.87343], [10.828161, 1.5185, 2.87343]]}, "structure_after_relaxing_A": {"symbols": ["O", "O", "O", "O", "O", "O", "O", "O", "O", "O", "O", "O", "In", "Al", "Al", "Al", "Ga", "Ga", "Ga", "Ga"], "cell": [[14.788229, 0.0, 0.0], [0.0, 3.037, 0.0], [3.470592, 0.0, 4.669305]], "positions": [[3.120113, -0.0, 1.0364], [10.77927, 1.5185, 0.949339], [13.062715, -0.0, 0.984186], [5.805544, 1.5185, 1.174814], [8.40767, 0.0, 1.210536], [15.584325, 1.5185, 1.221239], [10.200844, 0.0, 3.359418], [2.509396, 1.5185, 3.480255], [5.006859, -0.0, 3.743694], [12.660986, 1.5185, 3.703112], [14.948904, 0.0, 3.670967], [7.370764, 1.5185, 3.616046], [5.046527, -0.0, -0.012479], [12.424362, 1.5185, -0.011737], [13.307947, 0.0, 4.655181], [5.671722, 1.5185, 4.663517], [14.726013, -0.0, 1.797608], [7.513201, 1.5185, 1.759095], [3.371209, -0.0, 2.895723], [11.069838, 1.5185, 2.796134]]}}], "superlattice": {"thicknesses_A": {"β-Al₀.₂₅Ga₁.₇₅O₃": 13.9, "β-Al₀.₇₅In₀.₂₅GaO₃": 14.0}, "atoms_held": [1, 4, 7, 10, 13, 16, 19, 22, 25, 28, 31, 34, 37, 40, 43, 46, 49, 52, 55, 58, 61, 64, 67, 70, 73, 76, 79, 82, 85, 88, 91, 94, 97, 100, 103, 106, 109, 112, 115, 118], "structure_before_relaxing_A": {"symbols": ["O", "O", "O", "O", "O", "O", "O", "O", "O", "O", "O", "O", "O", "O", "O", "O", "O", "O", "O", "O", "O", "O", "O", "O", "O", "O", "O", "O", "O", "O", "O", "O", "O", "O", "O", "O", "Al", "Al", "Al", "Ga", "Ga", "Ga", "Ga", "Ga", "Ga", "Ga", "Ga", "Ga", "Ga", "Ga", "Ga", "Ga", "Ga", "Ga", "Ga", "Ga", "Ga", "Ga", "Ga", "Ga", "O", "O", "O", "O", "O", "O", "O", "O", "O", "O", "O", "O", "O", "O", "O", "O", "O", "O", "O", "O", "O", "O", "O", "O", "O", "O", "O", "O", "O", "O", "O", "O", "O", "O", "O", "O", "In", "In", "In", "Al", "Al", "Al", "Al", "Al", "Al", "Al", "Al", "Al", "Ga", "Ga", "Ga", "Ga", "Ga", "Ga", "Ga", "Ga", "Ga", "Ga", "Ga", "Ga"], "cell": [[14.788229, 0.0, 0.0], [0.0, 3.037, 0.0], [5.93155, 0.0, 27.948255]], "positions": [[3.380819, 0.0, 0.991091], [6.81682, 0.0, 5.637871], [10.252821, 0.0, 10.284651], [10.691276, 1.5185, 1.023102], [14.127277, 1.5185, 5.669882], [2.775049, 1.5185, 10.316662], [13.128271, 0.0, 1.014376], [1.776043, 0.0, 5.661156], [5.212044, 0.0, 10.307936], [5.702757, 1.5185, 0.958062], [9.138758, 1.5185, 5.604842], [12.574759, 1.5185, 10.251622], [8.220739, 0.0, 1.228614], [11.65674, 0.0, 5.875394], [15.092741, 0.0, 10.522174], [0.881255, 1.5185, 1.217229], [4.317256, 1.5185, 5.864009], [7.753257, 1.5185, 10.510789], [9.917589, 0.0, 3.462056], [13.35359, 0.0, 8.108836], [16.789591, 0.0, 12.755616], [2.598518, 1.5185, 3.41911], [6.034519, 1.5185, 8.06589], [9.47052, 1.5185, 12.71267], [5.143728, 0.0, 3.616416], [8.579729, 0.0, 8.263196], [12.01573, 0.0, 12.909976], [12.470716, 1.5185, 3.631827], [15.906717, 1.5185, 8.278607], [4.554489, 1.5185, 12.925387], [14.906533, 0.0, 3.640834], [3.554305, 0.0, 8.287614], [6.990306, 0.0, 12.934394], [7.55881, 1.5185, 3.651403], [10.994811, 1.5185, 8.298183], [14.430812, 1.5185, 12.944963], [5.049034, 0.0, 0.01029], [8.485035, 0.0, 4.65707], [11.921036, 0.0, 9.30385], [12.44419, 1.5185, 0.019978], [1.091962, 1.5185, 4.666758], [4.527963, 1.5185, 9.313538], [13.147864, 0.0, 4.638815], [16.583865, 0.0, 9.285595], [5.231637, 0.0, 13.932375], [5.815016, 1.5185, 4.630472], [9.251017, 1.5185, 9.277252], [12.687018, 1.5185, 13.924032], [14.793649, 0.0, 1.779007], [3.441421, 0.0, 6.425787], [6.877422, 0.0, 11.072567], [7.343754, 1.5185, 1.787535], [10.779755, 1.5185, 6.434315], [14.215756, 1.5185, 11.081095], [3.471185, 0.0, 2.856942], [6.907186, 0.0, 7.503722], [10.343187, 0.0, 12.150502], [10.788369, 1.5185, 2.890637], [14.22437, 1.5185, 7.537417], [2.872142, 1.5185, 12.184197], [13.428116, 0.0, 14.97674], [16.898708, 0.0, 19.646045], [5.581071, 0.0, 24.31535], [6.299044, 1.5185, 14.889679], [9.769636, 1.5185, 19.558984], [13.240228, 1.5185, 24.228289], [8.582489, 0.0, 14.924526], [12.053081, 0.0, 19.593831], [15.523673, 0.0, 24.263136], [16.113547, 1.5185, 15.115154], [4.79591, 1.5185, 19.784459], [8.266502, 1.5185, 24.453764], [3.927444, 0.0, 15.150876], [7.398036, 0.0, 19.820181], [10.868628, 0.0, 24.489486], [11.104099, 1.5185, 15.161579], [14.574691, 1.5185, 19.830884], [18.045283, 1.5185, 24.500189], [5.720618, 0.0, 17.299758], [9.19121, 0.0, 21.969063], [12.661802, 0.0, 26.638368], [12.817399, 1.5185, 17.420595], [16.287991, 1.5185, 22.0899], [19.758583, 1.5185, 26.759205], [15.314862, 0.0, 17.684034], [18.785454, 0.0, 22.353339], [7.467817, 0.0, 27.022644], [8.18076, 1.5185, 17.643452], [11.651352, 1.5185, 22.312757], [15.121944, 1.5185, 26.982062], [10.468678, 0.0, 17.611307], [13.93927, 0.0, 22.280612], [17.409862, 0.0, 26.949917], [17.678767, 1.5185, 17.556386], [6.36113, 1.5185, 22.225691], [9.831722, 1.5185, 26.894996], [15.35453, 0.0, 13.927861], [4.036893, 0.0, 18.597166], [7.507485, 0.0, 23.266471], [7.944136, 1.5185, 13.928603], [11.414728, 1.5185, 18.597908], [14.88532, 1.5185, 23.267213], [8.827721, 0.0, 18.595521], [12.298313, 0.0, 23.264826], [15.768905, 0.0, 27.934131], [15.979725, 1.5185, 18.603857], [19.450317, 1.5185, 23.273162], [8.13268, 1.5185, 27.942467], [10.245787, 0.0, 15.737948], [13.716379, 0.0, 20.407253], [17.186971, 0.0, 25.076558], [17.821204, 1.5185, 15.699435], [6.503567, 1.5185, 20.36874], [9.974159, 1.5185, 25.038045], [13.679212, 0.0, 16.836063], [17.149804, 0.0, 21.505368], [5.832167, 0.0, 26.174673], [6.589612, 1.5185, 16.736474], [10.060204, 1.5185, 21.405779], [13.530796, 1.5185, 26.075084]]}, "structure_after_relaxing_A": {"symbols": ["O", "O", "O", "O", "O", "O", "O", "O", "O", "O", "O", "O", "O", "O", "O", "O", "O", "O", "O", "O", "O", "O", "O", "O", "O", "O", "O", "O", "O", "O", "O", "O", "O", "O", "O", "O", "Al", "Al", "Al", "Ga", "Ga", "Ga", "Ga", "Ga", "Ga", "Ga", "Ga", "Ga", "Ga", "Ga", "Ga", "Ga", "Ga", "Ga", "Ga", "Ga", "Ga", "Ga", "Ga", "Ga", "O", "O", "O", "O", "O", "O", "O", "O", "O", "O", "O", "O", "O", "O", "O", "O", "O", "O", "O", "O", "O", "O", "O", "O", "O", "O", "O", "O", "O", "O", "O", "O", "O", "O", "O", "O", "In", "In", "In", "Al", "Al", "Al", "Al", "Al", "Al", "Al", "Al", "Al", "Ga", "Ga", "Ga", "Ga", "Ga", "Ga", "Ga", "Ga", "Ga", "Ga", "Ga", "Ga"], "cell": [[14.788229, 0.0, 0.0], [0.0, 3.037, 0.0], [5.93155, 0.0, 27.948255]], "positions": [[3.336579, -0.0, 0.945764], [6.81682, 0.0, 5.637871], [10.23397, -0.0, 10.287141], [10.631514, 1.5185, 1.003009], [14.127277, 1.5185, 5.669882], [2.796549, 1.5185, 10.265953], [13.109069, -0.0, 1.01896], [1.776043, 0.0, 5.661156], [5.19624, -0.0, 10.324927], [5.715168, 1.5185, 0.950032], [9.138758, 1.5185, 5.604842], [12.546163, 1.5185, 10.223883], [8.262143, 0.0, 1.185523], [11.65674, 0.0, 5.875394], [15.10809, 0.0, 10.544182], [0.921641, 1.5185, 1.184651], [4.317256, 1.5185, 5.864009], [7.738116, 1.5185, 10.490756], [9.912297, -0.0, 3.458932], [13.35359, 0.0, 8.108836], [17.046475, 0.0, 12.667708], [2.597436, 1.5185, 3.41318], [6.034519, 1.5185, 8.06589], [9.401374, 1.5185, 12.724392], [5.123512, -0.0, 3.603626], [8.579729, 0.0, 8.263196], [11.900224, -0.0, 12.951248], [12.453097, 1.5185, 3.629602], [15.906717, 1.5185, 8.278607], [4.722681, 1.5185, 12.9197], [14.903545, -0.0, 3.619967], [3.554305, 0.0, 8.287614], [7.098006, 0.0, 12.928259], [7.55543, 1.5185, 3.632792], [10.994811, 1.5185, 8.298183], [14.232956, 1.5185, 12.867712], [5.039101, -0.0, 0.010712], [8.485035, 0.0, 4.65707], [11.89938, -0.0, 9.282646], [12.397868, 1.5185, 0.023001], [1.091962, 1.5185, 4.666758], [4.533056, 1.5185, 9.279417], [13.145866, -0.0, 4.617172], [16.583865, 0.0, 9.285595], [5.362405, 0.0, 13.939527], [5.803493, 1.5185, 4.604555], [9.251017, 1.5185, 9.277252], [12.535545, 1.5185, 13.97514], [14.811773, 0.0, 1.737485], [3.441421, 0.0, 6.425787], [6.875937, -0.0, 11.076255], [7.377777, 1.5185, 1.755456], [10.779755, 1.5185, 6.434315], [14.180943, 1.5185, 11.015151], [3.451409, -0.0, 2.817504], [6.907186, 0.0, 7.503722], [10.266466, -0.0, 12.153202], [10.775453, 1.5185, 2.870166], [14.22437, 1.5185, 7.537417], [3.094539, 1.5185, 12.092022], [13.468817, 0.0, 15.025718], [16.898708, 0.0, 19.646045], [5.601567, 0.0, 24.314848], [6.360311, 1.5185, 14.90997], [9.769636, 1.5185, 19.558984], [13.223973, 1.5185, 24.277674], [8.610413, 0.0, 14.913343], [12.053081, 0.0, 19.593831], [15.538277, 0.0, 24.24527], [16.075328, 1.5185, 15.127177], [4.79591, 1.5185, 19.784459], [8.299347, 1.5185, 24.484478], [3.878415, -0.0, 15.201928], [7.398036, 0.0, 19.820181], [10.861316, -0.0, 24.468656], [11.066829, 1.5185, 15.203162], [14.574691, 1.5185, 19.830884], [18.058742, 1.5185, 24.519126], [5.724878, 0.0, 17.304472], [9.19121, 0.0, 21.969063], [12.411895, -0.0, 26.734796], [12.819022, 1.5185, 17.429639], [16.287991, 1.5185, 22.0899], [19.830207, 1.5185, 26.748491], [15.332414, 0.0, 17.700002], [18.785454, 0.0, 22.353339], [7.581588, 0.0, 26.991302], [8.19771, 1.5185, 17.643557], [11.651352, 1.5185, 22.312757], [14.96312, 1.5185, 26.989515], [10.472773, 0.0, 17.63318], [13.93927, 0.0, 22.280612], [17.297597, -0.0, 26.956908], [17.670144, 1.5185, 17.578769], [6.36113, 1.5185, 22.225691], [10.019611, 1.5185, 26.96575], [15.351447, -0.0, 13.915488], [4.036893, 0.0, 18.597166], [7.527954, 0.0, 23.287761], [7.996552, 1.5185, 13.924868], [11.414728, 1.5185, 18.597908], [14.888937, 1.5185, 23.298632], [8.832909, 0.0, 18.61652], [12.298313, 0.0, 23.264826], [15.632769, -0.0, 27.935301], [15.99024, 1.5185, 18.628109], [19.450317, 1.5185, 23.273162], [8.283544, 1.5185, 27.892086], [10.227852, -0.0, 15.782072], [13.716379, 0.0, 20.407253], [17.183586, -0.0, 25.075827], [17.769706, 1.5185, 15.729528], [6.503567, 1.5185, 20.36874], [10.015003, 1.5185, 25.093913], [13.698923, 0.0, 16.878176], [17.149804, 0.0, 21.505368], [5.909291, 0.0, 26.172399], [6.599092, 1.5185, 16.758696], [10.060204, 1.5185, 21.405779], [13.317329, 1.5185, 26.165871]]}}, "run_times": ["r²SCAN relaxation of a strained layer in the DFT code, 2 runs (20 atoms): 23 to 110 s each on 16 vCPUs (AMD EPYC, Intel Xeon).", "r²SCAN bands and permittivity of a strained layer in the DFT code, 2 runs (20 atoms): 51 to 107 s each on 16 vCPUs (AMD EPYC, Intel Xeon).", "r²SCAN, HSE06, dielectric-dependent hybrid and spin–orbit levels of a strained layer in the DFT code, 2 runs (20 atoms): 39 to 71 s each on 16 vCPUs (AMD EPYC).", "r²SCAN relaxation of the superlattice (120 atoms): 70 s on 16 vCPUs (AMD EPYC)."]}